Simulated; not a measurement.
{"formula": "RaCr(AsO4)2", "space_group": "C2/m", "property": "effective masses", "method": {"name": "r²SCAN+U without spin–orbit coupling or phonons, as the bare bands' conductivity masses, averaged over each edge's carriers at 300 K", "program": "The DFT code and BoltzTraP2 26.3.1"}, "notes": ["A carrier's mass is the harmonic mean over directions.", "The distance to the next band is the least at one k-point, among the states within 0.1 eV of the edge.", "The masses are averaged over magnetic domains.", "The moments are held in their order, which a real crystal may have lost at 300 K. Another order, even of nearly the same energy, can halve or double a heavy mass.", "Values are capped at 50 mₑ. A heavier mass is only rough, and the interpolation's noise can make it far too light.", "These masses can depend strongly on the U, and with the same U two codes differed by a quarter in one of our tests. Real carriers in such a crystal may hop as small polarons, which are left out.", "The remaining notes are on the crystal's structure and ground state.", "Nearly all the compounds of Ra from which the hull is built are copies of like elements' compounds, so a missing competing phase is likelier than usual.", "r²SCAN+U can choose the wrong magnetic order, or give one to a crystal that really has none."], "caution": "Some of these results are doubtful; see the notes after them.", "structure": {"cell": {"a": 8.129, "b": 5.399, "c": 8.012, "beta": 95.72}, "sites": [["Ra", "2a", 0, 0, 0], ["Cr", "2c", 0, 0, 0.5], ["As", "4i", 0.3761, 0, 0.693], ["O", "4i", 0.2278, 0, 0.5269], ["O", "4i", 0.3179, 0, 0.8862], ["O", "8j", 0.0041, 0.2449, 0.3234]], "relaxed_in": "r²SCAN+U (U = 1 eV on Cr)", "starting_structure": "a guess, made by putting other elements into another crystal's structure, with its cell estimated from like compounds, by learned potentials and a fit to DFT's volumes"}, "values": {"electron_mass_mₑ": 3.6, "electron_masses_by_direction_mₑ": {"along a": 1.7, "along b": 4.1, "normal to the ab plane": "over 50"}, "electron_density_of_states_mass_mₑ": 6.1, "effective_density_of_conduction_states_at_300_K_per_cm3": 3.8e+20, "distance_to_the_next_conduction_band_of_its_spin_eV": 1.87, "hole_mass_mₑ": 11, "hole_masses_by_direction_mₑ": {"along b": 7.0, "at 8° from the normal to the bc plane": 9.8, "at 8° from c": 36}, "hole_density_of_states_mass_mₑ": 7.9, "effective_density_of_valence_states_at_300_K_per_cm3": 5.6e+20, "distance_to_the_next_valence_band_of_its_spin_eV": 0.24}, "ground_state": {"method": "r²SCAN+U", "program": "dft", "energy_above_hull_meV_per_atom": 22, "magnetic_order": "antiferromagnetic"}, "notes_on_the_results": {"notes": ["Electrons: 1.68 mₑ along a, 4.13 along b and 1100 normal to the ab plane, with a harmonic mean of 3.59. Their density-of-states mass, with all bands and valleys, is 6.15 mₑ. At the edge's own wavevector, the next band of its spin lies 1.94 eV higher. Among the states within 0.1 eV of the edge, that vertical distance falls to about 1.87 eV.", "The gap of these bands, 0.75 eV, is well under HSE06's, 2.41, but HSE06 can overstate the gaps of such compounds, so either may be the nearer.", "The magnetic cell is twice as large as the crystal's primitive cell. That folds the bands, so the next band can be the same one, brought from another wavevector.", "The remaining notes are on the crystal's structure and ground state.", "In our tests on oxides of tetravalent or pentavalent Cr, so narrow a gap in r²SCAN with a U was typically a quarter of HSE06's. So it may be several times too narrow, though the only one that we could set against measurement was too wide."], "on_the_method": {"known_error": "We have no test on magnets or on bands as narrow as its electrons' and holes', whose masses depend strongly on the functional and the U, and whose real carriers often hop as small polarons."}}, "run_times": {"this_property": ["r²SCAN+U single point with band energies, 4 runs (24 atoms, 120 k-points, spin-polarised): from 3.1 min (bands at 101 k-points) to 11 min (bands at 320 k-points) on 16 vCPUs (Intel Xeon), summing to 32 min.", "BoltzTraP2, band interpolation and Boltzmann transport (24 atoms, 8 bands, 357 irreducible k-points): 5 s on 4 vCPUs (AMD EPYC).", "Together these used 8.6 vCPU-hours."]}}